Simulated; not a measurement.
{"formula": "Ca2NiCoO6", "space_group": "I4/m", "property": "band gap", "method": {"name": "HSE06, without phonons or spin–orbit coupling", "program": "dft", "known_error": "In our tests HSE06 and r²SCAN disagreed on which magnets are half-metals, as on Co₂MnSi and Co₂FeSi, and we have no test of one spin's gap against measurement."}, "notes": ["HSE06 exaggerates a metal's splitting of the spins, and can make a half-metal of one that really has no such gap, or no moments.", "The calculation keeps the crystal's symmetry, so it could miss a gap that needs orbitals or charges to order, or atoms to pair.", "The remaining notes are on the crystal's structure and ground state.", "r²SCAN+U can choose the wrong magnetic order, or give one to a crystal that really has none."], "caution": "The crystal's structure or ground state is in some doubt; see the notes after the results.", "structure": {"cell": {"a": 5.24, "c": 7.568}, "sites": [["Ca", "4d", 0, 0.5, 0.25], ["Ni", "2a", 0, 0, 0], ["Co", "2b", 0, 0, 0.5], ["O", "4e", 0, 0, 0.2584], ["O", "8h", 0.1883, 0.3072, 0]], "relaxed_in": "r²SCAN+U (U = 2.4 eV on Ni and 2.3 eV on Co)", "starting_structure": "a calculated one from the Alexandria database"}, "values": {"band_gap_eV": 0.0, "gap_of_one_spin_eV": 2.19, "sizes_of_the_largest_moments_within_atomic_spheres_μB": {"Co": 2.42, "Ni": 0.89, "O": 0.15}}, "ground_state": {"method": "r²SCAN+U", "program": "dft", "energy_above_hull_meV_per_atom": 114, "band_gap_eV": 0.0, "magnetic_order": "ferromagnetic"}, "notes_on_the_results": {"notes": ["It is a half-metal in HSE06: the minority spin has a gap of 2.19 eV, with the Fermi level about 0.6 eV above the gap's lower edge.", "In r²SCAN+U it is a half-metal too.", "The remaining notes are on the crystal's structure and ground state.", "The Ni and Co ions lie on a symmetry axis and, by a rough count from the net moment, may have their d level partly filled, and no run started from a Jahn–Teller distortion that alternates from ion to ion. So r²SCAN+U could have missed a gap that needs such a distortion, or an order of the orbitals or charges.", "The crystal comes out as a metal with its U, which suits insulators: a U favours moments, and an order of charges or orbitals that would open a gap can be missed."]}, "run_times": {"this_property": ["HSE06 single point with band energies, 2 runs (10 atoms, 5×5×5 k-mesh, bands at 9 k-points, spin-polarised): 24 to 40 s each on 16 vCPUs (AMD EPYC).", "PBEsol+U single point, 6 runs (10 atoms, 3×3×3 k-mesh, spin-polarised): 4 to 7 s each on 4 vCPUs, summing to 34 s.", "PBEsol+U search for the lowest filling of the orbitals (10 atoms, 3×3×3 k-mesh, spin-polarised, light settings): 37 s on 4 vCPUs (AMD EPYC).", "Together these used 22 vCPU-minutes."]}}